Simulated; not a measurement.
{"formula": "MgGeO3", "space_group": "R-3", "property": "self-trapping of a carrier as a small polaron", "of": {"carrier": "electron"}, "method": {"name": "r²SCAN supercell at one k-point, searched from several distortions in PBEsol, with the carrier's self-interaction avoided by taking its energy from an orbital of the distorted, neutral cell and its forces from a run with a twentieth of it, and corrected for the cell's size", "program": "VASP 6.6.1, with our DFT code for the permittivities, and pydefect 0.10.1 for the correction", "known_error": "In 34 cases in oxides and halides, of which only three were free holes, it agreed with measurement on whether a carrier traps itself."}, "notes": ["The supercell has 80 atoms, and its images lie 9.9 Å apart. In that cell, at one mean-value k-point, away from Γ, VASP relaxed two starting distortions with PBEsol, and then with r²SCAN the lowest that stayed localised. In r²SCAN, at that k-point, the undistorted cell's lowest empty orbital is 56% on O, 37% on Ge and 6% on Mg, counting only what lies within spheres about the atoms, which would miss much of it if it is s-like. The electron's level is the energy of the lowest empty orbital of the distorted, neutral cell.", "A starting distortion around a single atom was calculated for Ge, and for no other element.", "The remaining notes are on the crystal's structure and ground state.", "The measured crystal that matches it was made under high pressure, and may be only metastable at normal pressure.", "A real form can lie above another if it is made at high pressure or temperature. DFT can also misrank two forms, as r²SCAN puts rutile above anatase, and hcp Co above bcc.", "The gap in r²SCAN is typically 20 to 30% too narrow, by our tests."], "caution": "The crystal's structure or ground state is in some doubt; see the notes after the results.", "structure": {"cell": {"a": 4.943, "c": 13.749}, "sites": [["Mg", "6c", 0, 0, 0.1415], ["Ge", "6c", 0, 0, 0.3463], ["O", "18f", 0.0175, 0.3759, 0.9227]], "relaxed_in": "r²SCAN", "starting_structure": "a measured one from the Crystallography Open Database"}, "values": {"trapping_energy_eV": 0.0}, "ground_state": {"method": "r²SCAN", "program": "our DFT code", "energy_above_hull_meV_per_atom": 9, "magnetic_order": "none"}, "notes_on_the_results": {"notes": ["A localised electron is only metastable, and costs 0.15 eV more than a free one at the conduction-band bottom. So the trapping energy is given as 0. Its level lies 1.67 eV below that edge, and the distortion costs 1.82 eV.", "38% of its orbital is on one Ge, with 54% in all on six O nearby. The Ge's 6 bonds to O, of 1.87 to 1.95 Å, lengthen by between 0.11 and 0.17 Å.", "These energies already include pydefect's correction for the cell's small size, mostly for the ions' polarisation beyond it. It lowers the electron's energy by 0.41 eV and deepens its level by 0.85 eV, but those parts depend on the supercell, and only the totals belong to the crystal. The correction uses a high-frequency permittivity of 3.2 to 3.5 by axis, and a static permittivity of 10.2.", "The remaining notes are on the crystal's structure and ground state.", "The crystal lies 9 meV per atom above another structure of this formula, a measured one (COD 9000963) in space group C2/c."]}, "run_times": {"this_property": ["Our DFT code, r²SCAN single point (10 atoms, 100 k-points): 6 s on 4 vCPUs (AMD EPYC).", "Our DFT code, r²SCAN DFPT Γ-point phonons, permittivity and Born charges with their ground state (10 atoms, 100 k-points, further k-points of its own for the field's response): 8 s on 16 vCPUs (AMD EPYC).", "pydefect, finite-size charge corrections, 3 runs: 3 to 5 s each on 4 vCPUs (AMD EPYC), summing to 11 s."]}}